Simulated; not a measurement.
{"formula": "RbMo3S3", "space_group": "P6_3/m", "property": "Bader charges", "method": {"name": "r²SCAN, with Bader's analysis of the density", "program": "our DFT code", "known_error": "In our tests on over 100 crystals, our DFT code's and VASP's mean charges of an element differed by 0.01 e in the median, and by about 0.3 e at most, in perchlorates, where our DFT code's match a calculation with all the electrons."}, "notes": ["A Bader charge is not an oxidation state: in a salt it's usually smaller, and in an alloy it also counts how the atoms share the space.", "Our own script averages the atoms' charges, and gives any maximum of the density on a bond between two like atoms of a non-metal or metalloid to those atoms.", "Electrons between the atoms, as in an electride, count as an atom's unless the density has a maximum there."], "caution": "The crystal's structure or ground state is in some doubt; see the notes after the results.", "values": {"mean_charges_e": {"Rb": 0.84, "Mo": 0.76, "S": -1.05}, "mean_basin_volumes_Å3": {"Rb": 28.0, "Mo": 14.2, "S": 29.4}}, "structure": {"cell": {"a": 9.101, "c": 4.423}, "sites": [["Rb", "2c", "1/3", "2/3", 0.25], ["Mo", "6h", 0.0286, 0.1797, 0.25], ["S", "6h", 0.341, 0.2848, 0.25]], "relaxed_in": "r²SCAN", "starting_structure": "a calculated one from the Materials Project"}, "ground_state": {"method": "r²SCAN", "program": "our DFT code", "energy_above_hull_meV_per_atom": 0, "magnetic_order": "none"}, "notes_on_the_results": {"notes": ["The remaining notes are on the crystal's structure and ground state.", "The ground state's bands, in r²SCAN, touch or overlap only slightly, and that functional can close a real gap."]}, "run_times": {"this_property": ["Our DFT code, r²SCAN single point with Bader charges (14 atoms, 144 k-points): 29 s on 4 vCPUs (AMD EPYC)."]}}